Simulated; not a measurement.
{"formula": "Ti3VGe2C2", "space_group": "P3m1", "property": "optical response and colour of a metal", "method": {"name": "r²SCAN", "program": "dft", "known_error": "In our tests on 21 metals, its reflectance near 633 nm missed the measured one by 4 percentage points in the median, but by 19 to 28 in copper, TiN and AuAl₂, and in an earlier test by 38 in VN."}, "notes": ["The spectrum is that of independent particles, without local fields or spin–orbit coupling. The free electrons' damping isn't calculated, but taken as 0.1 eV. The transitions between bands are smeared by 0.1 eV, and their lifetimes, which would smooth peaks and dips, are left out.", "A reflectance is a flat surface's at normal incidence, and the colour is that of its mirror reflection in daylight. They and ε are means over polarisations. The film is free-standing and has that mean ε, and the sunlight is AM1.5G. The sphere is far smaller than the wavelength, and a value for a range is a mean over photon energy.", "These are the figures of the magnetic order that is given, and can change much with that order. The plasma energy and colour can be far off if the moments are false.", "The lowest plasmon is taken as the first energy at which ε₁ rises through zero with an ε₂ under 2, or under 5 if that zero is sharp. The strongest peak of energy loss can lie far higher. Over 8 eV ε₁ often grazes zero, so the plasmon can be many eV wide, and another zero could have counted. Its energy hasn't been tested against measurement.", "The remaining notes are on the crystal's structure and ground state.", "r²SCAN can give a metal moments that are too large, or that the real one lacks, and can choose the wrong order."], "caution": "The crystal's structure or ground state is in some doubt; see the notes after the results.", "values": {"unscreened_plasma_energy_of_free_electrons_eV": 4.28, "least_unscreened_plasma_energy_over_polarisations_eV": 3.22, "polarisation_of_plasmon_and_onset": "across c", "lowest_plasmon_eV": 18.48, "interband_onset_eV": null, "reflectance_percent": {"450 nm": 47, "550 nm": 48, "633 nm": 47, "650 nm": 48}, "permittivity_at_633_nm": {"ε1": 5.2, "ε2": 17}, "interband_ε2": {"0.5 eV": 41, "0.75 eV": 31, "1 eV": 33, "1.25 eV": 24, "1.5 eV": 19, "2 eV": 17, "3 eV": 15, "5 eV": 13}, "colour_CIELAB": {"L*": 75, "a*": -1, "b*": 1, "C*": 1}, "sunlight_absorbed_by_an_opaque_piece_percent": 46, "daylight_through_a_10_nm_film_percent": 25, "width_of_hyperbolic_range_eV": 0.0, "absorption_of_a_small_sphere_in_water_um2_per_um3": {"400 to 700 nm": 13, "700 to 1350 nm": 6.1}, "mean_interband_ε2_from_800_to_2500_nm": 29}, "structure": {"cell": {"a": 3.059, "c": 12.721}, "sites": [["Ti", "1a", 0, 0, 0], ["Ti", "1a", 0, 0, 0.3269], ["Ti", "1b", "1/3", "2/3", 0.5097], ["V", "1b", "1/3", "2/3", 0.8254], ["Ge", "1a", 0, 0, 0.6724], ["Ge", "1b", "1/3", "2/3", 0.1636], ["C", "1c", "2/3", "1/3", 0.418], ["C", "1c", "2/3", "1/3", 0.9088]], "relaxed_in": "r²SCAN", "starting_structure": "a calculated one from the Open Quantum Materials Database"}, "ground_state": {"method": "r²SCAN", "program": "dft", "energy_above_hull_meV_per_atom": 11, "magnetic_order": "ferromagnetic", "kind_of_order_is_decided_in_this_method": false}, "notes_on_the_results": {"notes": ["The free electrons' plasma energy is 4.28 eV (4.7 across c and 3.2 along c). The plasmon is given for light polarised across c, where the crystal conducts best. That polarisation's ε₁ first rises through zero at 1.48 eV, but with an ε₂ of 20 that is too damped to count as a plasmon. The lowest zero that is sharp, or has little loss, is the plasmon at 18.48 eV.", "For light polarised across c, the ε₂ of the transitions between bands is already over 1 at 0.3 eV, the lowest energy that is looked at, so no onset is given. A clear window, in which it stays under 1 just above the plasmon, is looked for only where the plasmon lies under 5 eV.", "At 633 nm, depending on the polarisation, it reflects 49% across c and 44% along c, a contrast of 5 points.", "The absorption of a small sphere of it in water has no strong, clear peak between 0.5 and 5 eV, but rises to 38 μm² per μm³ by 5 eV. The sphere's plasmon needs ε₁ near −3.5 and a small ε₂.", "From 4.51 eV to 5.55 eV, ε₁ is negative for one polarisation and positive for another, and that is the widest of several such stretches. But to count as hyperbolic it has to be larger in size than ε₂ in both, and no such range is 0.05 eV wide. Within that stretch it comes nearest at 5.25 eV, where ε is −3.7 + 12i across c and 4.7 + 16i along c.", "The remaining notes are on the crystal's structure and ground state.", "The magnetic order is undecided, since the lowest states are too close to rank with confidence."]}, "run_times": {"this_property": ["r²SCAN single point with independent-particle optics (8 atoms, 1,024 k-points, 98 bands, k·p interpolation between the k-points, spin-polarised): 59 s on 16 vCPUs (AMD EPYC)."]}}